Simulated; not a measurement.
{"material": "ZrO2 with La on 3.12% of the cation sites and V on 3.12% of the cation sites, stress-free", "wanted": "its permittivity, stiffness and piezoelectric constants", "series": ["ZrO2 with 1 La on cation sites and 1 X on cation sites, in a cell of 32 formula units, stress-free: the element X changes", "Fluorite oxides with 1 La on cation sites and 1 V on cation sites, in a cell of 32 formula units, stress-free: the host changes", "ZrO2 with 1 X on cation sites and 1 V on cation sites, in a cell of 32 formula units, stress-free: the element X changes", "ZrO2 with n La on cation sites and n V on cation sites, in a cell of 32 formula units, stress-free: the number n changes"], "method": "Plane-wave PAW DFT in our DFT code, at 0 K, in a neutral periodic cell of 32 formula units, Zr30LaVO64, with a smooth cutoff centred at 570 eV (510 in HSE06). Structures were searched with the learned potential PET-MAD, and relaxed on the forces of r²SCAN+rVV10. The cations are in one fixed quasi-random arrangement. The search for the tetragonal phase leans against forms in which Hf and Zr lose their eighth bond, so such a form can lie lower. The cell's edges are relaxed and its angles held, but for the monoclinic one. Values in r²SCAN, PBEsol, LDA and HSE06 are each relaxed again in that functional, on its own lattice. Gaps are between the last filled and the first empty level on four k-points that include Γ, after a search for lower electronic states. Optical permittivities and Born charges are by perturbation theory, on k-points that our DFT code refines. The ions' harmonic response, the stiffness and the Berry phases are by finite differences on the k-point (¼, ¼, ¼), and in HSE06 on those four points.", "definitions": "Permittivities are relative and at fixed strain, stiffnesses are at fixed field, and piezoelectric constants are the proper ones. All are those of one domain, with no part from moving walls, hopping defects or a change of phase. Axes 1, 2 and 3 are x, y and z, which lie along or near each cell's a, b and c. In the polar phase a is the long axis, and c points along the polarisation as counted from the fluorite structure. The tetragonal phase has a cell like the fluorite's, and its fourfold axis is that of its largest shift, which is usually a. d33f is along c, with the plane across it clamped. A mean is a third of the trace. The effective polar frequency is that at which one vibration with all the Born charges' strength would give the ions' part of the permittivity. The shifts are means along axis 3, for a field or a strain along it, and linearity is tested only there. Coordinations are Hoppe's effective ones.", "known_errors": ["Mean errors of r²SCAN+rVV10 against measurements at room temperature, with marks that were set beforehand: monoclinic and polar fluorites' static permittivity, 17% on 4 values (mark 25%); bulk yttria-stabilised zirconia's static permittivity, 21% on 4 values (mark 20%) and 44% on 1 change with doping, which misses; doped tetragonal and cubic films' static permittivity, 41% on 6 values (mark 25%), which misses; yttria-stabilised zirconia's optical permittivity, 9% on 1 value (mark 10%).", "For HfO2 and its alloys alone, the sizes were off by these amounts: static permittivity −31 to +145% (8 values).", "For ZrO2 and its alloys alone, the sizes were off by these amounts: static permittivity −11 to +27% (6 values); optical permittivity +9% (1 value).", "Laboratories differ by up to about half on these permittivities. Stiffnesses, piezoelectric constants, strained films and uncompensated vacancies weren't checked against measurements.", "Against denser k-meshes, in one or two doped cells, the semilocal permittivities, stiffnesses and e33 moved by 0.2% at most, and the shears' e by under 2%, but the one k-point splits tetragonal HfO2's two equal principal values by up to 6%.", "In 16 polar cells VASP, along our DFT code's patterns of shifts, differed on average by 2.9% in the ions' part of ε33, 3.7% in e33 and 0.6% in C33.", "In 3 doped hafnias, the standard deviation between two or three quasi-random arrangements was 0 to 2% in the monoclinic phase's mean static permittivity, 1 to 5% in the polar one's, 18 to 39% in the tetragonal one's and 7 to 43% in e33.", "In 5 doped zirconias, the standard deviation between two or three quasi-random arrangements was 0 to 1% in the monoclinic phase's mean static permittivity, 1 to 10% in the polar one's, 2 to 7% in the tetragonal one's and 3 to 32% in e33."], "phases": {"polar orthorhombic (Pca2₁)": {"mean_static_permittivity": {"r²SCAN+rVV10": 28.4, "r²SCAN": 29.2, "PBEsol": 30.3, "LDA": 28.7, "HSE06": 28.1}, "static_permittivity_11_22_33": {"r²SCAN+rVV10": [23.1, 30.9, 31.3], "r²SCAN": [22.9, 32.5, 32.1], "PBEsol": [25.3, 33.1, 32.5], "LDA": [25.1, 30.3, 30.6], "HSE06": [21.9, 31.4, 31.0]}, "mean_optical_permittivity": {"r²SCAN+rVV10": 5.13, "r²SCAN": 5.09, "PBEsol": 5.61, "LDA": 5.62, "HSE06": 4.71}, "e33_C_per_m2": {"r²SCAN+rVV10": -1.96, "r²SCAN": -1.7, "PBEsol": -1.87, "LDA": -2.2, "HSE06": -1.57}, "e31_C_per_m2": {"r²SCAN+rVV10": -2.37, "r²SCAN": -2.49, "PBEsol": -2.33, "LDA": -2.06, "HSE06": -2.51}, "e32_C_per_m2": {"r²SCAN+rVV10": -2.06, "r²SCAN": -1.94, "PBEsol": -2.01, "LDA": -2.07, "HSE06": -1.78}, "e15_C_per_m2": {"r²SCAN+rVV10": -0.4, "r²SCAN": -0.47, "PBEsol": -0.41, "LDA": -0.26, "HSE06": -0.52}, "e24_C_per_m2": {"r²SCAN+rVV10": 0.78, "r²SCAN": 0.77, "PBEsol": 0.82, "LDA": 0.81, "HSE06": 0.67}, "d33_pm_per_V": {"r²SCAN+rVV10": -3.1, "r²SCAN": -2.2, "PBEsol": -2.9, "LDA": -4.1, "HSE06": -1.9}, "d31_pm_per_V": {"r²SCAN+rVV10": -5.7, "r²SCAN": -7.3, "PBEsol": -5.9, "LDA": -3.6, "HSE06": -7.9}, "d32_pm_per_V": {"r²SCAN+rVV10": -2.8, "r²SCAN": -2.4, "PBEsol": -2.9, "LDA": -3.0, "HSE06": -1.9}, "d15_pm_per_V": {"r²SCAN+rVV10": -5.6, "r²SCAN": -7.6, "PBEsol": -6.1, "LDA": -3.2, "HSE06": -9.2}, "d24_pm_per_V": {"r²SCAN+rVV10": 10.1, "r²SCAN": 10.3, "PBEsol": 11.4, "LDA": 10.6, "HSE06": 8.6}, "d33f_pm_per_V": {"r²SCAN+rVV10": -5.53, "r²SCAN": -4.75, "PBEsol": -5.45, "LDA": -6.26, "HSE06": -4.23}, "C11_C22_C33_GPa": {"r²SCAN+rVV10": [305, 365, 356], "r²SCAN": [281, 365, 360], "PBEsol": [296, 353, 344], "LDA": [336, 368, 351], "HSE06": [271, 378, 373]}, "C23_C13_C12_GPa": {"r²SCAN+rVV10": [123, 92, 119], "r²SCAN": [125, 85, 110], "PBEsol": [121, 94, 118], "LDA": [126, 108, 136], "HSE06": [128, 80, 108]}, "C44_C55_C66_GPa": {"r²SCAN+rVV10": [79, 71, 106], "r²SCAN": [77, 62, 99], "PBEsol": [74, 68, 102], "LDA": [79, 79, 113], "HSE06": [79, 57, 97]}, "Hill_bulk_and_shear_moduli_GPa": {"r²SCAN+rVV10": [187, 95], "r²SCAN": [181, 90], "PBEsol": [183, 90], "LDA": [199, 98], "HSE06": [180, 90]}, "gap_eV": {"r²SCAN+rVV10": 2.06, "r²SCAN": 2.16, "PBEsol": 1.77, "LDA": 1.66, "HSE06": 3.53}, "lattice_constants_A": {"r²SCAN+rVV10": [5.305, 5.075, 5.101], "r²SCAN": [5.327, 5.086, 5.115], "PBEsol": [5.288, 5.065, 5.088], "LDA": [5.235, 5.029, 5.048], "HSE06": [5.314, 5.071, 5.102]}, "what_explains_them_in_r²SCAN+rVV10": {"volume_per_cation_site_A3": 34.34, "density_g_per_cm3": 5.97, "by_element": {"La": {"coordination": 6.8, "bond_A": 2.37, "bader_charge_e": 2.15, "mean_born_charge_e": 4.38, "shift_against_O_pm_per_MV_per_cm": 1.42, "shift_against_O_pm_per_percent_of_strain": -2.65}, "Zr": {"coordination": 6.5, "bond_A": 2.141, "bader_charge_e": 2.69, "mean_born_charge_e": 5.4, "shift_against_O_pm_per_MV_per_cm": 1.1, "shift_against_O_pm_per_percent_of_strain": -1.37}, "V": {"coordination": 4.7, "bond_A": 1.843, "bader_charge_e": 2.36, "mean_born_charge_e": 5.64, "shift_against_O_pm_per_MV_per_cm": 0.8, "shift_against_O_pm_per_percent_of_strain": -1.0}, "O": {"coordination": 3.2, "bond_A": 2.128, "bader_charge_e": -1.33, "mean_born_charge_e": -2.69}}, "largest_shear_stress_that_the_held_shape_leaves_GPa": 0.4, "anions'_mean_polar_shift_A": 0.258, "effective_polar_frequency_per_cm": 285, "ions'_part_of_the_permittivity_33": {"linear": 26.2, "between fields of ±1 MV/cm": 26.3}, "with_the_ions_clamped": {"e33_C_per_m2": 0.64, "C33_GPa": 421}, "ions'_part_of_e33_C_per_m2": {"linear": -2.6, "between strains of ±0.5%": -2.6}}}, "tetragonal (P4₂/nmc)": {"mean_static_permittivity": {"r²SCAN+rVV10": 42.2, "r²SCAN": 47.2, "PBEsol": 45.0, "LDA": 35.6, "HSE06": 44.9}, "static_permittivity's_principal_values": {"r²SCAN+rVV10": [20.7, 51.8, 54.1], "r²SCAN": [20.4, 59.1, 62.0], "PBEsol": [22.6, 54.3, 58.1], "LDA": [25.7, 36.6, 44.5], "HSE06": [20.9, 55.9, 58.0]}, "mean_optical_permittivity": {"r²SCAN+rVV10": 5.13, "r²SCAN": 5.09, "PBEsol": 5.61, "LDA": 5.64, "HSE06": 4.74}, "Hill_bulk_and_shear_moduli_GPa": {"r²SCAN+rVV10": [186, 63]}, "gap_eV": {"r²SCAN+rVV10": 2.96, "r²SCAN": 2.97, "PBEsol": 2.65, "LDA": 2.6, "HSE06": 4.36}, "lattice_constants_A": {"r²SCAN+rVV10": [5.217, 5.105, 5.098], "r²SCAN": [5.246, 5.115, 5.109], "PBEsol": [5.193, 5.094, 5.085], "LDA": [5.105, 5.065, 5.048], "HSE06": [5.224, 5.098, 5.092]}, "share_of_Hf_and_Zr_with_eight_bonds_of_those_that_vacancies_allow": {"r²SCAN+rVV10": 0.97, "r²SCAN": 0.93, "PBEsol": 1.0, "LDA": 1.0, "HSE06": 0.93}, "what_explains_them_in_r²SCAN+rVV10": {"volume_per_cation_site_A3": 33.94, "density_g_per_cm3": 6.039, "by_element": {"La": {"coordination": 7.9, "bond_A": 2.405, "bader_charge_e": 2.15, "mean_born_charge_e": 4.27, "shift_against_O_pm_per_MV_per_cm": 1.54}, "Zr": {"coordination": 6.6, "bond_A": 2.15, "bader_charge_e": 2.7, "mean_born_charge_e": 5.46, "shift_against_O_pm_per_MV_per_cm": 2.01}, "V": {"coordination": 4.0, "bond_A": 1.738, "bader_charge_e": 2.31, "mean_born_charge_e": 4.76, "shift_against_O_pm_per_MV_per_cm": 0.32}, "O": {"coordination": 3.2, "bond_A": 2.129, "bader_charge_e": -1.33, "mean_born_charge_e": -2.7}}, "anions'_mean_tetragonal_shift_along_a_b_c_A": [0.26, 0.08, 0.03], "effective_polar_frequency_per_cm": 226, "ions'_part_of_the_permittivity_33": {"linear": 48.8, "between fields of ±1 MV/cm": 48.8}}}, "monoclinic (P2₁/c)": {"mean_static_permittivity": {"r²SCAN+rVV10": 21.7, "r²SCAN": 22.1, "PBEsol": 22.9, "LDA": 21.4, "HSE06": 21.4}, "static_permittivity's_principal_values": {"r²SCAN+rVV10": [17.4, 22.2, 25.5], "r²SCAN": [17.6, 22.6, 26.0], "PBEsol": [18.2, 23.9, 26.4], "LDA": [17.1, 22.7, 24.5], "HSE06": [17.1, 21.8, 25.2]}, "mean_optical_permittivity": {"r²SCAN+rVV10": 4.95, "r²SCAN": 4.92, "PBEsol": 5.43, "LDA": 5.48, "HSE06": 4.56}, "Hill_bulk_and_shear_moduli_GPa": {"r²SCAN+rVV10": [204, 55]}, "gap_eV": {"r²SCAN+rVV10": 2.12, "r²SCAN": 2.18, "PBEsol": 1.77, "LDA": 1.69, "HSE06": 3.5}, "lattice_constants_A": {"r²SCAN+rVV10": [5.367, 5.157, 5.195], "r²SCAN": [5.387, 5.173, 5.2], "PBEsol": [5.318, 5.141, 5.21], "LDA": [5.23, 5.09, 5.192], "HSE06": [5.37, 5.164, 5.182]}, "what_explains_them_in_r²SCAN+rVV10": {"angles_deg": [90.0, 90.0, 98.9], "volume_per_cation_site_A3": 35.51, "density_g_per_cm3": 5.773, "by_element": {"La": {"coordination": 6.6, "bond_A": 2.351, "bader_charge_e": 2.14, "mean_born_charge_e": 4.33, "shift_against_O_pm_per_MV_per_cm": 0.52}, "Zr": {"coordination": 6.6, "bond_A": 2.138, "bader_charge_e": 2.68, "mean_born_charge_e": 5.33, "shift_against_O_pm_per_MV_per_cm": 0.63}, "V": {"coordination": 4.5, "bond_A": 1.831, "bader_charge_e": 2.36, "mean_born_charge_e": 5.61, "shift_against_O_pm_per_MV_per_cm": 0.79}, "O": {"coordination": 3.3, "bond_A": 2.126, "bader_charge_e": -1.33, "mean_born_charge_e": -2.65}}, "largest_shear_stress_that_the_held_shape_leaves_GPa": 1.2, "effective_polar_frequency_per_cm": 330, "ions'_part_of_the_permittivity_33": {"linear": 17.1, "between fields of ±1 MV/cm": 17.2}}}}, "changes": {"from": "ZrO2, stress-free", "the polar phase's mean static permittivity": {"r²SCAN+rVV10": 3.4, "r²SCAN": 3.4, "PBEsol": 3.9, "LDA": 4.2, "HSE06": 3.3, "methods_agree_on_the_sign": "yes"}, "the polar phase's e33, in C/m²": {"r²SCAN+rVV10": -0.3, "r²SCAN": -0.22, "PBEsol": -0.31, "LDA": -0.42, "HSE06": -0.16, "methods_agree_on_the_sign": "yes"}, "the polar phase's d33 with its plane clamped, in pm/V": {"r²SCAN+rVV10": -1.1, "r²SCAN": -0.85, "PBEsol": -1.16, "LDA": -1.5, "HSE06": -0.67, "methods_agree_on_the_sign": "yes"}, "the tetragonal phase's mean static permittivity": {"r²SCAN+rVV10": -6.5, "r²SCAN": -9.6, "PBEsol": -6.5, "LDA": -4.6, "HSE06": -7.4, "methods_agree_on_the_sign": "yes"}, "the monoclinic phase's mean static permittivity": {"r²SCAN+rVV10": 1.9, "r²SCAN": 2.0, "PBEsol": 2.3, "LDA": 1.9, "HSE06": 2.2, "methods_agree_on_the_sign": "yes"}}, "r²SCAN+rVV10_structure_of_the_polar_phase": {"cell_A": [[10.61, 0.0, 0.0], [0.0, 10.151, 0.0], [0.0, 0.0, 10.202]], "fractional_positions": {"La": "0.9913 0.9975 0.9973", "Zr": "0.9839 0.9910 0.4987; 0.0155 0.7538 0.7457; 0.0136 0.7574 0.2490; 0.9818 0.4923 0.9961; 0.9891 0.4898 0.4984; 0.0155 0.2567 0.7438; 0.0148 0.2616 0.2529; 0.7621 0.9875 0.7479; 0.7627 0.9960 0.2521; 0.7368 0.7587 0.0082; 0.7349 0.7605 0.4978; 0.7658 0.4917 0.2501; 0.7263 0.2603 0.0006; 0.7376 0.2600 0.5064; 0.4862 0.9910 0.0003; 0.4857 0.9953 0.5015; 0.5078 0.7551 0.7453; 0.5150 0.7588 0.2496; 0.4823 0.4895 0.0044; 0.4845 0.4958 0.5007; 0.5115 0.2543 0.7555; 0.5160 0.2588 0.2564; 0.2632 0.9878 0.7529; 0.2661 0.9917 0.2496; 0.2364 0.7531 0.9990; 0.2338 0.7589 0.4968; 0.2650 0.4892 0.7490; 0.2647 0.4913 0.2520; 0.2327 0.2607 0.0049; 0.2386 0.2547 0.4991", "V": "0.7789 0.4993 0.7379", "O": "0.8570 0.8421 0.8653; 0.8853 0.8534 0.6211; 0.8637 0.8589 0.3759; 0.8727 0.8458 0.1318; 0.9340 0.5812 0.8073; 0.8169 0.5879 0.5835; 0.9308 0.5930 0.3274; 0.8160 0.5887 0.0713; 0.8414 0.3717 0.8615; 0.8925 0.3565 0.6188; 0.8637 0.3582 0.3735; 0.8846 0.3573 0.1197; 0.9184 0.0989 0.8017; 0.8139 0.0870 0.5649; 0.9335 0.0917 0.3200; 0.8048 0.0995 0.0825; 0.6127 0.8721 0.8736; 0.6337 0.8918 0.6230; 0.6136 0.8918 0.3759; 0.6335 0.8942 0.1252; 0.6914 0.6161 0.8119; 0.5694 0.6593 0.5709; 0.6834 0.6579 0.3233; 0.5701 0.6557 0.0727; 0.5915 0.3707 0.8930; 0.6557 0.3971 0.6492; 0.6164 0.3945 0.3873; 0.6327 0.3928 0.1345; 0.6725 0.1432 0.8324; 0.5697 0.1623 0.5764; 0.6793 0.1598 0.3299; 0.5613 0.1565 0.0816; 0.3650 0.8528 0.8739; 0.3856 0.8573 0.6243; 0.3644 0.8577 0.3748; 0.3902 0.8570 0.1241; 0.4355 0.5902 0.8248; 0.3192 0.5956 0.5751; 0.4327 0.5927 0.3243; 0.3179 0.5914 0.0762; 0.3537 0.3568 0.8733; 0.3938 0.3600 0.6249; 0.3656 0.3585 0.3766; 0.3826 0.3543 0.1275; 0.4275 0.0888 0.8252; 0.3203 0.0930 0.5779; 0.4311 0.0931 0.3280; 0.3153 0.0877 0.0716; 0.1240 0.8769 0.8635; 0.1350 0.8919 0.6202; 0.1125 0.8922 0.3733; 0.1462 0.8788 0.1313; 0.1792 0.6454 0.8259; 0.0683 0.6560 0.5706; 0.1803 0.6559 0.3237; 0.0604 0.6604 0.0663; 0.1057 0.3839 0.8757; 0.1414 0.3897 0.6241; 0.1163 0.3926 0.3767; 0.1339 0.4064 0.1256; 0.1720 0.1459 0.8326; 0.0701 0.1572 0.5704; 0.1839 0.1576 0.3260; 0.0759 0.1762 0.0873"}}, "run_times": ["one phase's search with PET-MAD, and its r²SCAN+rVV10 relaxations in our DFT code, 6 runs (96 atoms): 143 to 480 s each on 8 vCPUs (AMD EPYC, Intel Xeon).", "r²SCAN+rVV10 relaxations and responses to fields and strains, for 3 phases, in our DFT code (96 atoms): 4,810 s on 16 vCPUs (Intel Xeon).", "the phases relaxed again in r²SCAN, in our DFT code, with steps from PET-MAD (96 atoms): 243 s on 8 vCPUs (Intel Xeon).", "r²SCAN relaxations and responses to fields and strains, for 3 phases, in our DFT code (96 atoms): 2,709 s on 16 vCPUs (Intel Xeon).", "the phases relaxed again in PBEsol, in our DFT code, with steps from PET-MAD (96 atoms): 180 s on 8 vCPUs (Intel Xeon).", "PBEsol relaxations and responses to fields and strains, for 3 phases, in our DFT code (96 atoms): 1,460 s on 16 vCPUs (AMD EPYC).", "the phases relaxed again in LDA, in our DFT code, with steps from PET-MAD (96 atoms): 229 s on 8 vCPUs (Intel Xeon).", "LDA relaxations and responses to fields and strains, for 3 phases, in our DFT code (96 atoms): 1,413 s on 16 vCPUs (Intel Xeon).", "HSE06 relaxations and responses to fields and strains, for 3 phases, in our DFT code (96 atoms): 478 s on one H100."]}